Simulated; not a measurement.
{"material": "amorphous Ge₃₁Sb₁₆As₁₁Se₄₂", "family": "infrared chalcogenide glasses", "design": {"base": "Se", "second": "Ge", "second_percent": 31, "third": "Sb", "third_percent": 16, "fourth": "As", "fourth_percent": 11}, "nominal_atomic_percent": {"As": 11.0, "Ge": 31.0, "Sb": 16.0, "Se": 42.0}, "method": "One cell of this glass, which learned potentials quenched from the melt and DFT then relaxed. One cell's values scatter about the glass's. The melts were cooled under a load, which was chosen to bring six trial glasses near their measured densities. So fast a quench leaves more disorder than a real glass has, and the composition may really crystallise or unmix. VASP then calculated the cells in r²SCAN+rVV10 at one k-point, without spin. A cell counts as relaxed if no force is over 0.15 eV/Å. A learned potential proposes how the ions follow a strain or a field, and directions in which it slides are pinned. That can leave one cell's modulus a fifth too high. The moduli are Voigt's averages, an upper bound. Neighbours are counted within 0.4 Å of the sum of their covalent radii but not across four-membered rings, and their means are over the atoms. The mean bond length averages each kind of bond's median. The formation energy is from the elements' crystals and molecules, whose runs had their own cutoff and k-meshes, with no correction. The electrons' responses are plain r²SCAN's. The spectrum is of independent electrons on a finer mesh, with the empty bands raised by HSE06's shift. Tauc's line is fitted where α is 100,000 to 400,000 per cm. The index is at 1550 nm, from that spectrum alone. The index leaves out the defects' absorption, below the Tauc gap or under 0.25 eV in r²SCAN. A nearly gapless cell's index can be a fifth from the others'.", "check_against_measurements": {"summary": "Against measurements on chalcogenide films and glasses, this method's mean error, and its root-mean-square error in a change, were: density 3% low and 4% (32 cases, and 1 with no value); Young's modulus 14% low and 20% (32 cases); index 7% high and 11% (18 cases); dielectric constant κ 4% high and 24% (8 cases, and 2 with no value); Tauc gap 22% low and 29% (27 cases). Over amorphous materials of all sorts, they were 1% high and 2% for 50 bond lengths, and 1% high and 13% for 53 coordination numbers. Between like materials the Tauc gap did no better than predicting no change. There were too few cases to judge dielectric constant κ. No formation energy or thermal conductivity was compared.", "properties": {"density": {"bar": "met", "least_change_taken_as_resolved": "10%"}, "Young's modulus": {"bar": "missed, with an error in a change of 20%, against a bar of 13% and 44% for predicting no change", "least_change_taken_as_resolved": "22%"}, "refractive index": {"bar": "missed, with an error in a change of 11%, against a bar of 3.5% and 22% for predicting no change", "least_change_taken_as_resolved": "13%"}, "mean bond length": {"bar": "missed, with an error in a change of 2.7% among films, against a bar of 2% and 22% for predicting no change", "least_change_taken_as_resolved": "4%"}, "mean coordination number": {"bar": "missed, with an error in a change of 13% (15% among films), against a bar of 10% and 69% for predicting no change", "least_change_taken_as_resolved": "17%"}}, "failed": {"Tauc gap, between like materials": "an error in a change of 29%, against a bar of 9% and 24% for predicting no change"}}, "atoms_in_the_cell": {"As": 11, "Ge": 30, "Sb": 15, "Se": 41}, "density_g_per_cm3": 4.895, "youngs_modulus_gpa": 28.108, "mean_coordination": 2.887, "mean_bond_length_angstrom": 2.519, "formation_energy_ev_per_atom": -0.096, "refractive_index": 3.77, "tauc_gap_ev": 0.848, "bulk_modulus_gpa": 17.955, "shear_modulus_gpa": 11.342, "electronic_dielectric_constant": 12.054, "hse06_gap_between_levels_at_gamma_ev": 1.04, "failures": [], "structure_from_the_learned_potential": {"cubic_cell_side_angstrom": 13.898, "positions_angstrom": {"As": [[8.859, 6.092, 0.457], [0.404, 6.706, 3.547], [7.761, 0.347, 8.853], [10.146, 10.919, 8.956], [7.54, 2.852, 2.401], [0.691, 9.149, 3.436], [8.005, 10.11, 8.047], [9.467, 0.83, 7.129], [7.16, 8.869, 10.014], [12.172, 8.118, 0.43], [5.755, 4.455, 1.676]], "Ge": [[9.233, 12.795, 10.248], [4.543, 3.273, 12.1], [7.619, 7.752, 1.789], [4.875, 9.753, 9.949], [2.049, 11.064, 11.839], [11.663, 6.198, 7.356], [11.32, 3.257, 0.867], [9.464, 4.325, 2.065], [10.031, 12.486, 3.346], [6.716, 12.242, 7.877], [9.941, 5.516, 4.177], [3.401, 11.802, 6.545], [4.575, 13.54, 11.764], [12.077, 5.255, 9.799], [10.901, 6.488, 12.982], [8.435, 11.048, 0.184], [3.105, 9.264, 3.163], [3.269, 3.822, 2.094], [5.762, 6.59, 3.091], [13.113, 9.313, 12.377], [6.07, 7.351, 8.327], [2.073, 6.022, 1.793], [4.514, 4.233, 7.415], [10.57, 12.529, 7.102], [2.276, 2.197, 9.933], [3.71, 1.685, 5.201], [8.562, 4.259, 7.506], [13.332, 8.85, 9.92], [10.91, 1.743, 8.885], [10.777, 10.211, 0.355]], "Sb": [[7.884, 1.396, 0.151], [0.698, 9.279, 6.139], [2.307, 6.031, 11.819], [0.947, 6.42, 6.215], [11.251, 7.789, 3.573], [6.024, 10.801, 3.775], [12.853, 0.283, 1.878], [3.72, 5.878, 5.472], [6.533, 5.353, 13.118], [2.151, 3.67, 4.525], [0.482, 0.297, 9.718], [13.761, 0.661, 5.579], [2.722, 1.266, 1.435], [11.737, 8.675, 6.289], [7.556, 7.78, 6.045]], "Se": [[4.617, 0.757, 3.19], [7.571, 5.452, 4.787], [0.874, 13.365, 3.497], [6.157, 5.01, 9.034], [8.034, 12.686, 2.001], [1.182, 10.662, 9.699], [3.812, 7.693, 1.433], [7.722, 12.181, 12.038], [4.82, 1.375, 13.704], [4.542, 9.073, 5.123], [12.936, 12.418, 6.851], [10.611, 7.159, 10.761], [10.532, 1.167, 0.086], [4.645, 1.694, 10.148], [2.38, 0.304, 6.784], [11.608, 11.212, 12.289], [11.827, 4.331, 12.704], [11.8, 11.273, 2.292], [11.189, 0.201, 10.675], [1.834, 3.382, 12.044], [2.319, 3.908, 8.299], [9.201, 6.713, 7.875], [11.082, 0.685, 3.826], [0.993, 10.212, 13.734], [13.137, 2.304, 8.318], [4.196, 10.089, 12.17], [9.797, 3.707, 9.622], [6.736, 9.385, 0.271], [5.613, 2.322, 6.495], [3.873, 11.387, 2.435], [3.778, 8.108, 8.645], [0.648, 6.256, 13.794], [9.334, 11.429, 5.354], [8.981, 9.1, 3.184], [5.705, 12.756, 5.702], [2.112, 13.439, 12.12], [13.343, 2.905, 2.074], [4.529, 12.012, 8.939], [7.618, 3.261, 12.164], [11.164, 4.305, 5.84], [0.683, 6.703, 9.878]]}}, "structure_relaxed_by_dft": {"cubic_cell_side_angstrom": 13.988, "positions_angstrom": {"As": [[9.04, 6.299, 0.563], [0.21, 6.584, 3.495], [7.851, 0.418, 9.229], [10.205, 11.072, 9.187], [7.462, 3.161, 2.415], [0.519, 9.025, 3.271], [8.086, 10.394, 8.183], [9.475, 0.842, 7.405], [7.096, 9.0, 9.936], [12.382, 8.205, 0.453], [5.813, 4.545, 1.199]], "Ge": [[9.399, 13.005, 10.51], [4.921, 3.107, 12.421], [7.488, 7.96, 1.753], [4.853, 9.931, 9.642], [2.11, 11.037, 11.685], [11.711, 6.284, 7.433], [11.363, 3.306, 0.996], [9.514, 4.458, 2.11], [10.147, 12.548, 3.509], [6.872, 12.585, 7.809], [9.998, 5.626, 4.223], [3.793, 12.279, 5.856], [4.709, 13.519, 11.541], [12.018, 5.35, 9.923], [11.05, 6.572, 13.146], [8.631, 11.226, 0.284], [2.915, 9.16, 2.864], [3.376, 3.484, 2.453], [5.593, 6.535, 2.87], [13.176, 9.414, 12.416], [6.113, 7.472, 8.196], [1.925, 5.617, 1.886], [4.554, 4.138, 7.34], [10.616, 12.62, 7.296], [2.367, 2.46, 10.202], [3.841, 1.033, 5.341], [8.552, 4.37, 7.502], [13.337, 8.868, 9.956], [10.911, 1.902, 9.087], [10.932, 10.329, 0.477]], "Sb": [[7.927, 1.387, 0.418], [0.753, 9.231, 5.984], [2.196, 6.048, 11.984], [0.912, 6.323, 6.103], [11.281, 7.899, 3.644], [5.784, 10.673, 3.269], [13.009, 0.415, 2.229], [3.588, 5.513, 5.272], [7.087, 5.499, 13.004], [2.085, 3.086, 4.815], [0.5, 0.599, 9.707], [13.764, 0.856, 6.034], [2.865, 1.01, 1.491], [11.891, 8.796, 6.397], [7.781, 8.007, 6.082]], "Se": [[4.898, 0.773, 3.105], [7.628, 5.679, 4.83], [0.941, 13.72, 3.892], [6.276, 5.111, 8.848], [8.109, 12.695, 2.197], [1.13, 10.603, 9.603], [3.656, 7.396, 1.345], [7.939, 12.565, 12.371], [4.914, 0.988, 13.742], [4.256, 9.132, 4.858], [12.956, 12.562, 7.138], [10.599, 7.286, 10.968], [10.561, 1.179, 0.336], [4.666, 1.74, 10.225], [1.899, 0.285, 7.519], [11.802, 11.404, 12.53], [11.749, 4.305, 12.852], [11.926, 11.356, 2.465], [11.249, 0.497, 10.967], [1.739, 3.473, 12.287], [2.534, 4.236, 8.634], [9.264, 6.816, 7.962], [11.088, 0.684, 4.04], [1.145, 10.119, 13.605], [13.089, 2.668, 8.511], [4.301, 10.172, 11.925], [9.735, 3.886, 9.717], [6.989, 9.525, 13.967], [5.64, 2.179, 6.601], [3.572, 11.21, 1.888], [3.803, 8.139, 8.447], [0.519, 6.215, 13.976], [9.533, 11.424, 5.497], [8.98, 9.212, 3.152], [6.208, 12.391, 5.311], [2.24, 13.412, 11.895], [13.365, 3.056, 2.273], [4.577, 12.136, 8.602], [7.643, 3.043, 12.291], [11.259, 4.418, 5.874], [0.575, 6.677, 10.032]]}}, "run_times": ["melt and quench on a learned NEP in LAMMPS, and an anneal on PET-MAD-S 1.6, 6 runs (97 to 103 atoms): 736 to 788 s each on 4 vCPUs (Intel Xeon).", "r²SCAN+rVV10 relaxation in VASP, 6 runs (97 to 103 atoms): 509 to 2,300 s each on 16 vCPUs (AMD EPYC, Intel Xeon).", "r²SCAN response to a field in VASP, 3 runs (97 to 103 atoms): 1,196 to 4,257 s each on 16 vCPUs (AMD EPYC, Intel Xeon).", "r²SCAN+rVV10 force constants in VASP, 2 runs (97 to 103 atoms): 572 to 884 s each on 16 vCPUs (AMD EPYC, Intel Xeon).", "r²SCAN+rVV10 elastic constants in VASP, 6 runs (97 to 103 atoms): 656 to 1,588 s each on 16 vCPUs (AMD EPYC, Intel Xeon).", "HSE06 levels in VASP, 4 runs (97 to 103 atoms): 112 to 195 s each on 16 vCPUs (AMD EPYC, Intel Xeon).", "r²SCAN optical spectrum in VASP, 4 runs (97 to 103 atoms): 337 to 695 s each on 16 vCPUs (AMD EPYC, Intel Xeon).", "r²SCAN response to a field in VASP, with no result: 9,620 s on 16 vCPUs (AMD EPYC)."]}